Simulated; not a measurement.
{"formula": "Y2Se3", "space_group": "C2/m", "property": "electric field gradients and quadrupole couplings", "method": {"name": "r²SCAN+rVV10", "program": "dft", "known_error": "In our tests on 74 crystals, 83 quadrupole couplings of various elements lay typically 10% from the measured ones, and within 25% four times in five, though small ones can be far off."}, "notes": ["The gradients are for atoms at rest. Vzz is the tensor's principal value of largest size. A site's number counts its element's sites in the structure's order.", "The remaining notes are on the crystal's structure and ground state.", "The gap in r²SCAN+rVV10 is typically 20 to 30% too narrow, by our tests."], "structure": {"cell": {"a": 7.066, "b": 12.226, "c": 6.989, "beta": 109.53}, "sites": [["Y", "2a", 0, 0, 0], ["Y", "2d", 0, 0.5, 0.5], ["Y", "4g", 0, 0.3316, 0], ["Se", "4i", 0.2584, 0, 0.7535], ["Se", "8j", 0.2491, 0.3364, 0.7547]], "relaxed_in": "r²SCAN+rVV10", "starting_structure": "a calculated one from the Alexandria database"}, "values": {"sites": {"Y1": {"Vzz_1e21_V_per_m2": 5.13, "asymmetry": 0.04}, "Y2": {"Vzz_1e21_V_per_m2": -0.91, "asymmetry": 0.48}, "Y3": {"Vzz_1e21_V_per_m2": -2.55, "asymmetry": 0.31}, "Se1": {"Vzz_1e21_V_per_m2": 3.24, "asymmetry": 0.57, "Vzz_axis": "towards a neighbouring Y"}, "Se2": {"Vzz_1e21_V_per_m2": 3.55, "asymmetry": 0.09, "Vzz_axis": "towards a neighbouring Y"}}}, "ground_state": {"method": "r²SCAN+rVV10", "program": "dft", "energy_above_hull_meV_per_atom": 0, "magnetic_order": "none"}, "notes_on_the_results": {"notes": ["By Löwdin's projections, Se1's p orbital along the axis of Vzz holds 1.56 electrons, and the two across it 1.59 each on average; Se2's p orbital along the axis of Vzz holds 1.56 electrons, and the two across it 1.59 each on average. These counts move charge from anions to cations, so they compare only between sites with like neighbours, and to about 0.03 electron. In our tests an imbalance of under 0.2 electron followed the gradient poorly."]}, "run_times": {"this_property": ["r²SCAN+rVV10 single point with electric field gradients (10 atoms, 135 k-points): 11 s on 16 vCPUs (AMD EPYC).", "r²SCAN+rVV10 single point (10 atoms, 135 k-points): 12 s on 16 vCPUs (AMD EPYC).", "Together these used 6.1 vCPU-minutes."]}}